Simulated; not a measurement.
{"formula": "K6CrP4", "space_group": "P6_3mc", "property": "electric field gradients and quadrupole couplings", "method": {"name": "r²SCAN+rVV10", "program": "dft", "known_error": "In our tests on 74 crystals, 83 quadrupole couplings of various elements lay typically 10% from the measured ones, and within 25% four times in five, though small ones can be far off."}, "notes": ["The gradients are for atoms at rest. Vzz is the tensor's principal value of largest size. A coupling is the size of eQVzz/h, for the isotope's tabulated quadrupole moment Q (Stone, IAEA, INDC(NDS)-0833, 2021). A site's number counts its element's sites in the structure's order.", "The remaining notes are on the crystal's structure and ground state.", "r²SCAN puts the magnetic metals Cr, Fe and Co too low in energy beside many of their compounds, so one that has been made can seem unstable, most of all where that element is among its competing phases."], "caution": "The crystal's structure or ground state is in some doubt; see the notes after the results.", "structure": {"cell": {"a": 9.839, "c": 7.85}, "sites": [["K", "6c", 0.1452, 0.8548, 0], ["K", "6c", 0.4687, 0.5313, 0.3154], ["Cr", "2b", "1/3", "2/3", 0.7068], ["P", "2b", "1/3", "2/3", 0.9856], ["P", "6c", 0.2097, 0.7903, 0.6172]], "relaxed_in": "r²SCAN+rVV10", "starting_structure": "a guess, made by putting other elements into a known structure and scaling its cell"}, "values": {"sites": {"K1": {"Vzz_1e21_V_per_m2": 1.46, "asymmetry": 0.39, "Vzz_axis": "at 86° to its shortest bond (to P)", "isotope": "39K", "quadrupole_coupling_size_MHz": 2.12, "highest_NQR_line_MHz": 1.09}, "K2": {"Vzz_1e21_V_per_m2": -2.84, "asymmetry": 0.33, "Vzz_axis": "at 39° to its shortest bond (to P)", "isotope": "39K", "quadrupole_coupling_size_MHz": 4.13, "highest_NQR_line_MHz": 2.1}, "Cr": {"Vzz_1e21_V_per_m2": 0.055, "asymmetry": 0.0, "isotope": "53Cr", "quadrupole_coupling_size_MHz": 0.201, "highest_NQR_line_MHz": 0.1}, "P1": {"Vzz_1e21_V_per_m2": -0.62, "asymmetry": 0.0}, "P2": {"Vzz_1e21_V_per_m2": 0.66, "asymmetry": 0.8}}}, "ground_state": {"method": "r²SCAN+rVV10", "program": "dft", "energy_above_hull_meV_per_atom": 26, "magnetic_order": "none"}, "notes_on_the_results": {"notes": ["The remaining notes are on the crystal's structure and ground state.", "At its size, the gap in r²SCAN+rVV10 is typically 20 to 40% too narrow, by our tests, and can be under half the real one."]}, "run_times": {"this_property": ["r²SCAN+rVV10 single point with electric field gradients (22 atoms, 80 k-points): 9 s on 16 vCPUs (AMD EPYC)."]}}